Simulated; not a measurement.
{"formula": "Sr3Pt4Ga4", "space_group": "Immm", "property": "electric field gradients and quadrupole couplings", "method": {"name": "r²SCAN", "program": "dft", "known_error": "These runs use's own PAW data, which differ from the ground state's."}, "notes": ["The gradients are for atoms at rest. Vzz is the tensor's principal value of largest size. A coupling is the size of eQVzz/h, for the isotope's tabulated quadrupole moment Q (Stone, IAEA, INDC(NDS)-0833, 2021). A site's number counts its element's sites in the structure's order.", "Spin–orbit coupling is left out, which can move the gradients at and beside Pt. In our tests it moved some heavy elements' by next to nothing, and Bi's in Bi₂Se₃ by over half."], "caution": "Some of these results are doubtful; see the notes after them.", "structure": {"cell": {"a": 4.451, "b": 4.332, "c": 25.375}, "sites": [["Sr", "2a", 0, 0, 0], ["Sr", "4j", 0.5, 0, 0.3529], ["Pt", "4i", 0, 0, 0.4468], ["Pt", "4j", 0.5, 0, 0.1989], ["Ga", "4i", 0, 0, 0.2482], ["Ga", "4j", 0.5, 0, 0.1007]], "relaxed_in": "r²SCAN", "starting_structure": "a calculated one from the Alexandria database"}, "values": {"sites": {"Sr1": {"Vzz_1e21_V_per_m2": -4.53, "asymmetry": 0.55, "isotope": "87Sr", "quadrupole_coupling_size_MHz": 33.4, "highest_NQR_line_MHz": 5.43}, "Sr2": {"Vzz_1e21_V_per_m2": -3.9, "asymmetry": 0.38, "isotope": "87Sr", "quadrupole_coupling_size_MHz": 28.7, "highest_NQR_line_MHz": 4.73}, "Pt1": {"Vzz_1e21_V_per_m2": 21.8, "asymmetry": 0.03, "Vzz_axis": "along a"}, "Pt2": {"Vzz_1e21_V_per_m2": 9.15, "asymmetry": 0.05, "Vzz_axis": "along b"}, "Ga1": {"Vzz_1e21_V_per_m2": -1.28, "asymmetry": 0.88, "isotope": "69Ga", "quadrupole_coupling_size_MHz": 5.28, "highest_NQR_line_MHz": 2.96}, "Ga2": {"Vzz_1e21_V_per_m2": 12.5, "asymmetry": 0.13, "isotope": "69Ga", "quadrupole_coupling_size_MHz": 51.8, "highest_NQR_line_MHz": 26.0}}}, "ground_state": {"method": "r²SCAN", "program": "dft", "energy_above_hull_meV_per_atom": 21, "magnetic_order": "none"}, "notes_on_the_results": {"notes": ["By Löwdin's projections in the DFT code, Pt1's d orbitals hold 9.11 electrons, and dxy + dx²−y² − (dxz + dyz)/2 − dz² is −0.10, with z along the axis of Vzz; Pt2's d orbitals hold 9.03 electrons, and dxy + dx²−y² − (dxz + dyz)/2 − dz² is −0.02, with z along the axis of Vzz. These counts move charge from anions to cations, so they compare only between sites with like neighbours, and to about 0.03 electron. A positive imbalance makes Vzz more positive, but uneven p orbitals, which aren't counted, often outweigh it.", "The gradient at Pt1 and Pt2 is what is left of large parts that cancel.", "At Sr1, Sr2, Ga1 and Ga2, a coarser mesh of k-points may change the gradient by up to a quarter, or by 0.04 × 10²¹ V/m² where it is small.", "We haven't compared a gradient at Pt1 and Pt2 with measurement, so the known error doesn't cover it.", "Where the asymmetry is near 1, Vzz's sign and axis say little."]}, "run_times": {"this_property": ["r²SCAN single point with electric field gradients (11 atoms, 800 k-points): 50 s on 4 vCPUs (Intel Xeon).", "r²SCAN single point with electric field gradients on a coarser k-mesh as a check (11 atoms, 400 k-points): 71 s on 4 vCPUs (Intel Xeon).", "r²SCAN single point (11 atoms, 400 k-points): 15 s on 16 vCPUs (AMD EPYC).", "Together these used 12 vCPU-minutes."]}}